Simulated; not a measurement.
{"material": "amorphous Si₀.₈Sn₀.₂O₁.₂₂N₀.₅₂ on GaN", "family": "amorphous insulators on GaN and silicon carbide", "design": {"channel": "GaN", "host": "Si", "guest": "Sn", "share": 0.2, "nitrogen": 0.3}, "what": "one cell of amorphous Si₀.₈Sn₀.₂O₁.₂₂N₀.₅₂", "formula": "Sn9N24O54Si36", "method": "Quenched from the melt with the learned potential PET-MAD, which also gave the vibrations, and relaxed with its cell in r²SCAN (our DFT code). The gap with vibrations is from one snapshot, so its difference from the gap at rest is noisy. A gap is at Γ. It passes over one filled level for every 20 anions, and up to as many empty ones that are spread over fewer than ten atoms. The optical permittivity is from r²SCAN in VASP.", "check_against_measurements": {"summary": "Barriers for holes were compared with 18 photoemission values from three groups, mostly of simple oxides on GaN. A change of insulator within one group's values was 0.63 eV off, against 1.03 eV for predicting no change, but among the metal oxides alone it was hardly better than predicting no change. Barriers for electrons failed the same check (1.6 eV off, no better than no change), and oxynitrides, the interface's own dipole and the other properties are unchecked.", "properties": {"barrier for holes": {"bar": "missed, with an error in a change of 0.63 eV, where 0.5 was allowed and predicting no change gives 1.03", "least_change_taken_as_resolved": "0.65 eV"}}, "failed": {"barrier for electrons": "an error in a change of 1.63 eV, against a bar of 0.50 and 1.60 for predicting no change"}}, "known_limit": "Against 12 measured cases on GaN and SiC, ten of this method's conduction edges were within about 0.8 eV, as often high as low. MgO's was about 3 eV too low, and that of an oxide of Al and Ti 1.5 eV too high. So a change in the barrier for electrons between insulators was no better than predicting none.", "caveats": ["By our own rule, a cell is partly crystallised if its cations' strongest Bragg peak is over half a perfect crystal's. Glassy ones have 0.15 to 0.4 of it, and some lie between.", "The hybrid's gaps of these glasses can miss those of real films by about 2 eV either way. Silica's is 9.9 eV against a measured 8.9 (Afanas'ev and Stesmans, 2000), and MgO's barriers on GaN are 2.3 eV for holes and 0.1 for electrons, against a measured 1.2 and 2.8 (Supardan and colleagues, 2019)."], "quench_ps": 13.8, "partly_crystallised": false, "density_g_cm3": 3.143, "optical_permittivity_zz": 3.096, "gap_ev": {"r2scan": 3.62, "hse06": 4.62, "dielectric_dependent_pbe0": 6.008, "dielectric_dependent_pbe0_with_vibrations": 5.637}, "cations": {"Si": {"anions_around": 4.083, "median_bond_angstrom": 1.649}, "Sn": {"anions_around": 3.778, "median_bond_angstrom": 2.042}}, "largest_force_left_ev_angstrom": 0.039, "structure_from_learned_potential": {"lattice_angstrom": [[12.089, 0.0, 0.0], [0.0, 12.089, 0.0], [0.0, 0.0, 12.089]], "sites_fractional": [["O", 0.2548, 0.8495, 0.3525], ["O", 0.5335, 0.2984, 0.3692], ["O", 0.8759, 0.7708, 0.4696], ["N", 0.8755, 0.4872, 0.8298], ["Si", 0.9321, 0.816, 0.0029], ["O", 0.8839, 0.4689, 0.5906], ["O", 0.611, 0.0617, 0.185], ["Si", 0.476, 0.3531, 0.259], ["Si", 0.7276, 0.2, 0.6314], ["O", 0.0789, 0.5769, 0.8501], ["O", 0.5274, 0.2588, 0.8359], ["O", 0.086, 0.5502, 0.5987], ["Sn", 0.3486, 0.2383, 0.0581], ["Si", 0.702, 0.7538, 0.9604], ["O", 0.3557, 0.5439, 0.4293], ["Si", 0.5922, 0.2949, 0.9478], ["O", 0.9106, 0.6903, 0.7662], ["O", 0.9466, 0.072, 0.2158], ["O", 0.1433, 0.015, 0.1518], ["Si", 0.9091, 0.0486, 0.5618], ["N", 0.448, 0.728, 0.3468], ["O", 0.0283, 0.7836, 0.9154], ["O", 0.0944, 0.7303, 0.4874], ["Si", 0.9701, 0.264, 0.0092], ["O", 0.3391, 0.8072, 0.1608], ["O", 0.7257, 0.333, 0.6547], ["Si", 0.553, 0.2186, 0.4751], ["O", 0.661, 0.1943, 0.0109], ["N", 0.1171, 0.7573, 0.7117], ["N", 0.814, 0.9887, 0.4613], ["O", 0.7303, 0.6377, 0.8962], ["Si", 0.3664, 0.3353, 0.6044], ["Si", 0.6456, 0.6578, 0.5574], ["O", 0.9006, 0.2599, 0.362], ["O", 0.4857, 0.2738, 0.577], ["O", 0.9829, 0.6703, 0.3074], ["Si", 0.3821, 0.5829, 0.5559], ["Si", 0.4202, 0.0109, 0.4145], ["O", 0.4113, 0.0911, 0.0896], ["N", 0.8494, 0.1383, 0.6527], ["Si", 0.9946, 0.7624, 0.4058], ["O", 0.195, 0.0851, 0.7225], ["Sn", 0.2729, 0.2284, 0.3652], ["O", 0.3454, 0.9266, 0.9102], ["N", 0.5528, 0.2985, 0.1531], ["O", 0.3145, 0.5994, 0.2186], ["Si", 0.5079, 0.7796, 0.4681], ["O", 0.9664, 0.9298, 0.0595], ["Si", 0.017, 0.2436, 0.4323], ["O", 0.691, 0.6596, 0.2871], ["Si", 0.5204, 0.9635, 0.1766], ["O", 0.9914, 0.1214, 0.4801], ["Si", 0.9655, 0.4455, 0.0815], ["Si", 0.0378, 0.6992, 0.8103], ["O", 0.3942, 0.4671, 0.6264], ["O", 0.1152, 0.2361, 0.3439], ["N", 0.0201, 0.1375, 0.0017], ["N", 0.6538, 0.7853, 0.4824], ["N", 0.5042, 0.4927, 0.2749], ["Si", 0.774, 0.8498, 0.4307], ["Si", 0.5276, 0.1339, 0.7827], ["O", 0.9266, 0.722, 0.0994], ["N", 0.0387, 0.3896, 0.9699], ["O", 0.9828, 0.9555, 0.6194], ["N", 0.6834, 0.5264, 0.5004], ["Si", 0.3715, 0.8328, 0.2894], ["Sn", 0.6641, 0.5095, 0.3346], ["O", 0.6369, 0.1312, 0.7056], ["N", 0.7139, 0.659, 0.679], ["N", 0.6666, 0.4064, 0.9154], ["Sn", 0.4252, 0.794, 0.9685], ["O", 0.7727, 0.8553, 0.2924], ["O", 0.2768, 0.656, 0.5938], ["Si", 0.0204, 0.6656, 0.1786], ["Si", 0.0141, 0.4378, 0.6107], ["Si", 0.1433, 0.6747, 0.5992], ["N", 0.3442, 0.2994, 0.2307], ["O", 0.0383, 0.3411, 0.5203], ["O", 0.5813, 0.7814, 0.9111], ["N", 0.4273, 0.9627, 0.2826], ["O", 0.8119, 0.8311, 0.9418], ["O", 0.0456, 0.3895, 0.733], ["N", 0.3224, 0.1512, 0.9112], ["Si", 0.6436, 0.1859, 0.1446], ["Si", 0.4125, 0.0337, 0.9617], ["O", 0.6835, 0.2045, 0.5019], ["Si", 0.8467, 0.3104, 0.2442], ["Sn", 0.5687, 0.535, 0.8446], ["O", 0.5831, 0.8495, 0.2151], ["N", 0.6975, 0.535, 0.7141], ["O", 0.3045, 0.2824, 0.712], ["Sn", 0.8282, 0.083, 0.3216], ["O", 0.5285, 0.0518, 0.8882], ["N", 0.8598, 0.2715, 0.918], ["N", 0.9443, 0.3194, 0.144], ["O", 0.3068, 0.0818, 0.4302], ["N", 0.3321, 0.6631, 0.9963], ["O", 0.4927, 0.9271, 0.0497], ["O", 0.7881, 0.4267, 0.2727], ["N", 0.4959, 0.3269, 0.0504], ["Si", 0.0143, 0.4582, 0.8459], ["Si", 0.751, 0.4556, 0.6069], ["Si", 0.0183, 0.0458, 0.1048], ["Si", 0.277, 0.6882, 0.1212], ["N", 0.4996, 0.6675, 0.5588], ["O", 0.2917, 0.3225, 0.4947], ["O", 0.4448, 0.8987, 0.4901], ["O", 0.4152, 0.1045, 0.7164], ["N", 0.1426, 0.7296, 0.1535], ["N", 0.7523, 0.2052, 0.2302], ["O", 0.0194, 0.8782, 0.3421], ["Si", 0.8078, 0.607, 0.7848], ["Si", 0.8051, 0.4057, 0.9226], ["O", 0.5197, 0.0948, 0.4419], ["O", 0.8409, 0.4739, 0.0386], ["Si", 0.4068, 0.5919, 0.3151], ["Sn", 0.0932, 0.9449, 0.7464], ["Si", 0.2986, 0.1561, 0.7676], ["Si", 0.6899, 0.7719, 0.2192], ["Sn", 0.1439, 0.8783, 0.2378], ["Sn", 0.8827, 0.1115, 0.8436], ["O", 0.0307, 0.5362, 0.1503], ["O", 0.7044, 0.7356, 0.092]]}, "structure_after_r2scan": {"lattice_angstrom": [[12.122, 0.065, -0.097], [0.065, 11.872, 0.029], [-0.097, 0.029, 12.042]], "sites_fractional": [["O", 0.2503, 0.8529, 0.3573], ["O", 0.5352, 0.3013, 0.3793], ["O", 0.8714, 0.7642, 0.4675], ["N", 0.8799, 0.4907, 0.8217], ["Si", 0.9272, 0.8187, 0.9969], ["O", 0.8875, 0.4667, 0.5886], ["O", 0.6176, 0.0561, 0.1893], ["Si", 0.4766, 0.3519, 0.2657], ["Si", 0.729, 0.1961, 0.6417], ["O", 0.0799, 0.5862, 0.8517], ["O", 0.5292, 0.2529, 0.8477], ["O", 0.0846, 0.5563, 0.603], ["Sn", 0.3586, 0.2353, 0.062], ["Si", 0.7001, 0.7604, 0.9537], ["O", 0.3526, 0.5403, 0.4339], ["Si", 0.5995, 0.2941, 0.9563], ["O", 0.9104, 0.6997, 0.7643], ["O", 0.9539, 0.0795, 0.2133], ["O", 0.1439, 0.0093, 0.1456], ["Si", 0.9027, 0.0508, 0.5493], ["N", 0.4411, 0.7272, 0.3505], ["O", 0.0273, 0.8023, 0.9089], ["O", 0.0906, 0.7333, 0.4829], ["Si", 0.971, 0.2618, 0.0044], ["O", 0.3286, 0.8086, 0.1649], ["O", 0.7362, 0.3307, 0.6631], ["Si", 0.5528, 0.2178, 0.4842], ["O", 0.6751, 0.1981, 0.0236], ["N", 0.1148, 0.7702, 0.7091], ["N", 0.8059, 0.9828, 0.4635], ["O", 0.7347, 0.6411, 0.8951], ["Si", 0.3647, 0.3317, 0.6121], ["Si", 0.6439, 0.6525, 0.5561], ["O", 0.9158, 0.3298, 0.3563], ["O", 0.4854, 0.2719, 0.5868], ["O", 0.9745, 0.6742, 0.3004], ["Si", 0.3795, 0.5812, 0.5602], ["Si", 0.4174, 0.012, 0.4196], ["O", 0.4268, 0.0836, 0.0956], ["N", 0.8528, 0.1275, 0.6585], ["Si", 0.9875, 0.7635, 0.4018], ["O", 0.2034, 0.0709, 0.727], ["Sn", 0.2705, 0.2307, 0.37], ["O", 0.3496, 0.9191, 0.9031], ["N", 0.5563, 0.2946, 0.1641], ["O", 0.306, 0.5965, 0.2239], ["Si", 0.5033, 0.7774, 0.4706], ["O", 0.9551, 0.9276, 0.068], ["Si", 0.0095, 0.2613, 0.4242], ["O", 0.6949, 0.6622, 0.2804], ["Si", 0.5117, 0.9709, 0.1768], ["O", 0.9435, 0.1424, 0.4523], ["Si", 0.9642, 0.4426, 0.0788], ["Si", 0.0366, 0.7094, 0.809], ["O", 0.3882, 0.4661, 0.636], ["O", 0.1125, 0.228, 0.3492], ["N", 0.0196, 0.1306, 0.9918], ["N", 0.6489, 0.7807, 0.4799], ["N", 0.5013, 0.4945, 0.2778], ["Si", 0.7669, 0.8452, 0.4334], ["Si", 0.534, 0.1273, 0.7933], ["O", 0.9248, 0.7126, 0.0825], ["N", 0.0404, 0.3895, 0.9691], ["O", 0.0054, 0.9724, 0.5867], ["N", 0.6856, 0.5217, 0.497], ["Si", 0.3659, 0.8356, 0.2922], ["Sn", 0.663, 0.5104, 0.3293], ["O", 0.644, 0.1271, 0.7189], ["N", 0.7176, 0.6599, 0.6752], ["N", 0.6712, 0.403, 0.9096], ["Sn", 0.4238, 0.7809, 0.9636], ["O", 0.7701, 0.8628, 0.2917], ["O", 0.2753, 0.6608, 0.5954], ["Si", 0.0155, 0.663, 0.1732], ["Si", 0.0179, 0.4387, 0.613], ["Si", 0.1425, 0.6809, 0.5967], ["N", 0.3464, 0.297, 0.2365], ["O", 0.0472, 0.3355, 0.53], ["O", 0.5778, 0.7799, 0.9022], ["N", 0.4211, 0.9673, 0.286], ["O", 0.8086, 0.8399, 0.9323], ["O", 0.0533, 0.3916, 0.7364], ["N", 0.3278, 0.1395, 0.9188], ["Si", 0.652, 0.1845, 0.1569], ["Si", 0.4194, 0.0209, 0.9654], ["O", 0.6825, 0.201, 0.5138], ["Si", 0.8455, 0.3152, 0.2413], ["Sn", 0.5729, 0.5332, 0.8396], ["O", 0.5747, 0.8515, 0.2231], ["N", 0.6974, 0.5345, 0.711], ["O", 0.3046, 0.2735, 0.7182], ["Sn", 0.8312, 0.0552, 0.3117], ["O", 0.5369, 0.0421, 0.8977], ["N", 0.8686, 0.2664, 0.9009], ["N", 0.9389, 0.3126, 0.1356], ["O", 0.3045, 0.0831, 0.4399], ["N", 0.3268, 0.6562, 0.0006], ["O", 0.4874, 0.914, 0.0529], ["O", 0.7653, 0.4255, 0.2386], ["N", 0.5041, 0.328, 0.0583], ["Si", 0.0182, 0.4636, 0.8463], ["Si", 0.7554, 0.4536, 0.6066], ["Si", 0.0188, 0.0425, 0.1021], ["Si", 0.2718, 0.6868, 0.1241], ["N", 0.4987, 0.6629, 0.5621], ["O", 0.2895, 0.3231, 0.5015], ["O", 0.4411, 0.8974, 0.4959], ["O", 0.4228, 0.0963, 0.724], ["N", 0.136, 0.7284, 0.1522], ["N", 0.7605, 0.1995, 0.2475], ["O", 0.0102, 0.8836, 0.3398], ["Si", 0.8088, 0.6129, 0.7812], ["Si", 0.809, 0.4052, 0.9101], ["O", 0.5186, 0.0938, 0.4475], ["O", 0.8432, 0.4733, 0.0275], ["Si", 0.4016, 0.5903, 0.3191], ["Sn", 0.0909, 0.9485, 0.7274], ["Si", 0.3061, 0.1456, 0.775], ["Si", 0.684, 0.7786, 0.216], ["Sn", 0.1395, 0.8756, 0.2402], ["Sn", 0.9268, 0.1224, 0.8237], ["O", 0.0269, 0.5297, 0.1555], ["O", 0.7024, 0.7532, 0.0871]]}, "run_times": ["r²SCAN and HSE06 on the channel's crystal in our DFT code (4 atoms): 11 s on 16 vCPUs (Intel Xeon).", "melt, quench and vibrations of the glass with PET-MAD, 6 runs (123 atoms): 2,297 to 3,417 s each on 4 vCPUs (AMD EPYC).", "r²SCAN relaxation of the glass in our DFT code, 4 runs (123 atoms): 362 to 623 s each on 16 vCPUs (Intel Xeon).", "levels of the glass in our DFT code, once with HSE06 and twice with dielectric-dependent PBE0, 4 runs (123 atoms): 435 to 542 s each on 16 vCPUs (Intel Xeon).", "r²SCAN relaxation of the glass in our DFT code, with no result, 2 runs: 536 to 1,487 s each on 16 vCPUs (Intel Xeon).", "melt and quench of the insulator on the channel with PET-MAD, 10 runs (299 atoms): 1,091 to 2,646 s each on 16 vCPUs (AMD EPYC, Intel Xeon).", "r²SCAN relaxation of the stack in our DFT code, 10 runs (389 atoms): 500 to 1,036 s each on 16 vCPUs (Intel Xeon)."]}